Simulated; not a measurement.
{"formula": "Zn3WN4", "space_group": "Pmn2_1", "property": "band gap under pressure", "method": {"name": "r²SCAN, from cells of slightly less and more volume with the shape and atoms relaxed, at 0 K", "program": "dft", "known_error": "In our tests of r²SCAN on nine mostly stiff crystals without moments, the gap's dE/d ln V was on average 1.0 eV from the measured one and its dE/dP 7 meV per GPa, though a soft crystal's error per GPa can be many times that."}, "notes": ["The slopes leave out spin–orbit coupling, which can change them.", "The remaining notes are on the crystal's structure and ground state.", "The gap in r²SCAN is typically 20 to 30% too narrow, by our tests."], "caution": "Some of these results are doubtful; see the notes after them.", "structure": {"cell": {"a": 6.514, "b": 5.635, "c": 5.308}, "sites": [["Zn", "2a", 0, 0.1676, 0], ["Zn", "4b", 0.2486, 0.3324, 0.4992], ["W", "2a", 0, 0.83, 0.4999], ["N", "2a", 0, 0.1433, 0.6162], ["N", "2a", 0, 0.8292, 0.1496], ["N", "4b", 0.2366, 0.6735, 0.6158]], "relaxed_in": "r²SCAN", "starting_structure": "a calculated one from the Materials Project"}, "values": {"gap_slope_with_pressure_meV_per_GPa": 24.3, "gap_slope_with_log_volume_eV": -3.93, "least_direct_gap_slope_with_log_volume_eV": null, "hydrostatic_bulk_modulus_GPa": 162}, "ground_state": {"method": "r²SCAN", "program": "dft", "energy_above_hull_meV_per_atom": 0, "band_gap_eV": 2.99, "band_gap_with_spin_orbit_eV": 2.99, "magnetic_order": "none"}, "notes_on_the_results": {"notes": ["With 2% less and more volume (steps of 0.02 in ln V), and the shape and atoms relaxed, the pressure changes by +3.39 and −3.09 GPa, which is a bulk modulus of 162 GPa. Each 1% of volume changes a by 0.33%, b by 0.34% and c by 0.33%.", "The r²SCAN gap changes by +75 meV when squeezed and by −82 meV when stretched, so dE/d ln V is −3.93 eV and dE/dP is 24.3 meV per GPa.", "The least direct gap changes by +49 meV when squeezed and by −95 meV when stretched. Those make no single slope. The squeezed side alone gives a dE/d ln V of −2.45 eV and the stretched side −4.77, and neither counts as a result."]}, "run_times": {"this_property": ["r²SCAN relaxation in a fixed cell, 6 runs (16 atoms, 200 k-points): from 19 s (2 steps) to 43 s (5 steps) on 16 vCPUs (AMD EPYC), summing to 2.9 min.", "r²SCAN single point with band energies, 3 runs (16 atoms, 48 k-points, bands at 43 k-points): 20 to 22 s each on 4 vCPUs (AMD EPYC), summing to 62 s.", "Together these used 50 vCPU-minutes."]}}